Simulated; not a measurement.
{"formula": "TaNbO2N2", "space_group": "C2/m", "property": "electronic permittivity and Born charges", "method": {"name": "HSE06 perturbation theory, with the ions held, on the structure from r²SCAN", "program": "dft", "known_error": "In our tests of HSE06 on 19 crystals without moments, the electronic permittivity was typically 2% from the measured one, and at worst 35% too low."}, "notes": ["The indices and the reflectance, at normal incidence, hold well below the gap and above the vibrations, and the polarisability is by Clausius and Mossotti's relation. A single permittivity is a mean over directions, and the single index and the reflectance follow from the mean electronic permittivity. The principal indices are listed lowest first, and the birefringence is their spread.", "Tensors have x along a and y in the plane of a and b, and a Born tensor is that of the atom at its site's listed position, with a row for each direction of the field. An element's sites are numbered in the structure's order.", "The structure's stability wasn't tested in HSE06.", "The values leave out spin–orbit coupling.", "The remaining notes are on the crystal's structure and ground state.", "The gap in r²SCAN is typically 20 to 30% too narrow, by our tests."], "values": {"electronic_permittivity": 6.6, "refractive_index": 2.57, "principal_refractive_indices": [2.455, 2.54, 2.703], "birefringence": 0.249, "reflectance_below_the_gap": 0.193, "electronic_polarisability_Å3_per_formula_unit": 12.6, "electronic_permittivity_tensor": [[7.27, 0, -0.22], [0, 6.45, 0], [-0.22, 0, 6.06]], "born_charges_e": [{"site": "Ta", "mean": 7.67, "tensor": [[7.82, 0, -0.11], [0, 7.5, 0], [-0.03, 0, 7.7]]}, {"site": "Nb", "mean": 6.86, "tensor": [[6.82, 0, -0.48], [0, 6.72, 0], [-0.7, 0, 7.04]]}, {"site": "O1", "mean": -3.48, "tensor": [[-1.1, 0, 0.5], [0, -1.29, 0], [0.36, 0, -8.04]]}, {"site": "O2", "mean": -3.33, "tensor": [[-2.49, 0, 0.18], [0, -6.12, 0], [0.24, 0, -1.36]]}, {"site": "N1", "mean": -3.86, "tensor": [[-7.69, 0, 0.31], [0, -1.05, 0], [-0.01, 0, -2.85]]}, {"site": "N2", "mean": -3.87, "tensor": [[-3.36, 0, -0.38], [0, -5.75, 0], [0.14, 0, -2.49]]}]}, "structure": {"cell": {"a": 13.086, "b": 3.855, "c": 6.746, "beta": 107.77}, "sites": [["Ta", "4i", 0.1046, 0, 0.211], ["Nb", "4i", 0.1857, 0, 0.8065], ["O", "4i", 0.1411, 0, 0.5068], ["O", "4i", 0.3681, 0, 0.7905], ["N", "4i", 0.0539, 0, 0.8625], ["N", "4i", 0.2575, 0, 0.148]], "relaxed_in": "r²SCAN", "starting_structure": "a calculated one, made by putting other elements into a structure from the Materials Project or the Crystallography Open Database and relaxing it with the learned potential PET-OMat"}, "ground_state": {"method": "r²SCAN", "program": "dft", "energy_above_hull_meV_per_atom": 41, "magnetic_order": "none"}, "run_times": {"this_property": ["HSE06 single point (12 atoms, 36 k-points): 11 s on 16 vCPUs (Intel Xeon).", "HSE06 DFPT permittivity and Born charges with their ground state (12 atoms, 36 k-points, further k-points of its own for the field's response): 58 s on 16 vCPUs (Intel Xeon).", "Together these used 18 vCPU-minutes."]}}